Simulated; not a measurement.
{"formula": "YZnSi", "space_group": "P6_3/mmc", "property": "orbital make-up of the electronic states", "method": {"name": "r²SCAN, with Löwdin's projections of the states", "program": "our DFT code", "known_error": "In our tests on 61 crystals, our DFT code and VASP agreed within 0.05 eV on a centre and 1 point on a share nine times in ten, but another choice of orbitals often changes a share by 10 to 60% of itself, and typically moves a centre by 0.1 eV, or by 0.3 for an early metal's d and 0.7 for a metal's p."}, "notes": ["Our DFT code projects the states on free atoms' orbitals, made orthogonal by Löwdin's method, and our own script averages over energy, so counts and shares are approximate.", "A shell's centre is the mean energy of the middle 80% of its filled states, over all its element's atoms, and its marks are the means around their 10% and 90% points. Its count includes its share of the bonds, so a formally empty shell has one too.", "In our tests against measurement (in arXiv:1505.05245 and arXiv:2007.11150), r²SCAN put the d states of Zn and Cd 1.6 to 3.2 eV too high.", "Energies are from the Fermi level, and states are counted down to −17 eV. A shell may have gaps between its marks, so its centre is a mean and needn't be a level. Weight in a distant band can pull a mark far out, and the centre too.", "Densities of states are of both spins, and are converged to about 5%, except beside narrow peaks and in dips. Those at the Fermi level are averaged over about 0.1 eV, so beside a steep edge they take in its tail.", "The rest of the states lies in shells that aren't named, such as most elements' outer s, or in no orbital, as between the atoms. Most metals' empty p shells aren't projected on, so their neighbours' counts and shares take in part of that weight.", "The d shell of Y is wide enough to take in part of the neighbours' states, so its weight in the filled states and at the Fermi level can be too high."], "caution": "The crystal's structure or ground state is in some doubt; see the notes after the results.", "values": {"filled_shells": {"Y 4d": {"electrons_per_atom": 2.3, "centre_eV": -2.22, "lower_mark_eV": -7.3, "upper_mark_eV": -0.2}, "Zn 3d": {"electrons_per_atom": 9.9, "centre_eV": -7.78, "lower_mark_eV": -8.2, "upper_mark_eV": -7.4}, "Si 3p": {"electrons_per_atom": 3.6, "centre_eV": -2.82, "lower_mark_eV": -6.1, "upper_mark_eV": -1.3}}, "states_at_the_fermi_level_per_eV_per_atom": 0.44, "mean_states_per_eV_per_atom_in_ranges_from_the_fermi_level": {"−1.5 to 0 eV": 0.38, "−0.3 to 0 eV": 0.5, "0 to 0.3 eV": 0.39, "0 to 1.5 eV": 0.24}, "shares_at_the_fermi_level_percent": {"Y 4d": 74, "Si 3p": 9, "Zn 3d": 1, "the rest": 15}, "states_at_the_fermi_level_per_eV_per_atom_of_its_element": {"Y 4d": 0.98, "Zn 3d": 0.016, "Si 3p": 0.12}}, "structure": {"cell": {"a": 4.08, "c": 8.131}, "sites": [["Y", "2a", 0, 0, 0], ["Zn", "2c", "1/3", "2/3", 0.25], ["Si", "2d", "1/3", "2/3", 0.75]], "relaxed_in": "r²SCAN", "starting_structure": "a calculated one from the Alexandria database"}, "ground_state": {"method": "r²SCAN", "program": "our DFT code", "energy_above_hull_meV_per_atom": 8, "magnetic_order": "none"}, "notes_on_the_results": {"notes": ["Within 1.5 eV of the Fermi level the density of states, per eV and atom and averaged over about 0.1 eV, is highest (0.79) at the lower end of that range. Within 1.5 eV of the Fermi level it is lowest (0.11) at +1.30 eV.", "The remaining notes are on the crystal's structure and ground state.", "The crystal lies 8 meV per atom above another structure of this formula, one built by analogy with a form of YZnGe, in space group P6_3/mmc too but with its atoms arranged differently."]}, "run_times": {"this_property": ["Our DFT code, r²SCAN single point with density of states (6 atoms, 500 k-points, 2,888-point k-mesh for the density of states): 38 s on 4 vCPUs (Intel Xeon)."]}}